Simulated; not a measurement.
{"formula": "Mg4Au2In5", "space_group": "P2/m", "property": "optical response and colour of a metal", "method": {"name": "r²SCAN", "program": "dft", "known_error": "In our tests on 21 metals, its reflectance near 633 nm missed the measured one by 4 percentage points in the median, but by 19 to 28 in copper, TiN and AuAl₂, and in an earlier test by 38 in VN."}, "notes": ["The spectrum is that of independent particles, without local fields or spin–orbit coupling. The free electrons' damping isn't calculated, but taken as 0.1 eV. The transitions between bands are smeared by 0.1 eV, and their lifetimes, which would smooth peaks and dips, are left out.", "A reflectance is a flat surface's at normal incidence, and the colour is that of its mirror reflection in daylight. They and ε are means over polarisations. The film is free-standing and has that mean ε, and the sunlight is AM1.5G. The sphere is far smaller than the wavelength, and a value for a range is a mean over photon energy.", "The lowest plasmon is taken as the first energy at which ε₁ rises through zero with an ε₂ under 2, or under 5 if that zero is sharp. The strongest peak of energy loss can lie far higher. Over 8 eV ε₁ often grazes zero, so the plasmon can be many eV wide, and another zero could have counted. Its energy hasn't been tested against measurement."], "values": {"unscreened_plasma_energy_of_free_electrons_eV": 6.47, "least_unscreened_plasma_energy_over_polarisations_eV": 5.85, "polarisation_of_plasmon_and_onset": "in the direction in which the crystal conducts best", "lowest_plasmon_eV": 10.95, "interband_onset_eV": null, "reflectance_percent": {"450 nm": 81, "550 nm": 82, "633 nm": 85, "650 nm": 85}, "permittivity_at_633_nm": {"ε1": -30, "ε2": 17}, "interband_ε2": {"0.5 eV": 179, "0.75 eV": 98, "1 eV": 60, "1.25 eV": 49, "1.5 eV": 32, "2 eV": 16, "3 eV": 6.9, "5 eV": 1.9}, "plasmonic_quality_−ε1/ε2_at_633_nm": 1.7, "colour_CIELAB": {"L*": 93, "a*": 1, "b*": 1, "C*": 2}, "sunlight_absorbed_by_an_opaque_piece_percent": 16, "daylight_through_a_10_nm_film_percent": 18, "width_of_hyperbolic_range_eV": 0.0, "absorption_of_a_small_sphere_in_water_um2_per_um3": {"400 to 700 nm": 8.2, "700 to 1350 nm": 1.5}, "mean_interband_ε2_from_800_to_2500_nm": 75}, "structure": {"cell": {"a": 7.692, "b": 3.274, "c": 9.509, "beta": 92.87}, "sites": [["Mg", "2m", 0.2904, 0, 0.5732], ["Mg", "2m", 0.2955, 0, 0.1425], ["Au", "2n", 0.4125, 0.5, 0.3612], ["In", "1b", 0, 0.5, 0], ["In", "2n", 0.0321, 0.5, 0.3319], ["In", "2n", 0.353, 0.5, 0.8647]], "relaxed_in": "r²SCAN", "starting_structure": "a calculated one from the Alexandria database"}, "ground_state": {"method": "r²SCAN", "program": "dft", "energy_above_hull_meV_per_atom": 17, "magnetic_order": "none"}, "notes_on_the_results": {"notes": ["The free electrons' plasma energy is 6.47 eV (7.4 along b, 6.1 nearly perpendicular to the bc plane and 5.8 at 7° from c). The plasmon is given for light polarised in the direction in which the crystal conducts best. With the transitions between bands, the lowest plasmon lies at 10.95 eV, where that polarisation's ε₁ rises through zero and ε₂, with the free electrons' part, is 0.65.", "For light polarised in the direction in which the crystal conducts best, the ε₂ of the transitions between bands is already over 1 at 0.3 eV, the lowest energy that is looked at, so no onset is given. A clear window, in which it stays under 1 just above the plasmon, is looked for only where the plasmon lies under 5 eV.", "At 633 nm, depending on the polarisation, the reflectance runs from 82 to 86%, a contrast of 4 points.", "The absorption of a small sphere of it in water has no strong, clear peak between 0.5 and 5 eV, but rises to 220 μm² per μm³ by 5 eV. The sphere's plasmon needs ε₁ near −3.5 and a small ε₂."]}, "run_times": {"this_property": ["r²SCAN single point with independent-particle optics (11 atoms, 264 k-points, 68 empty bands, k·p interpolation between the k-points): 54 min on 4 vCPUs (Intel Xeon Platinum 8488C)."]}}